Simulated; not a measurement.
{"formula": "SrSeO3", "space_group": "Pnma", "property": "electric field gradients and quadrupole couplings", "method": {"name": "r²SCAN", "program": "dft", "known_error": "In our tests on 74 crystals, 83 quadrupole couplings of various elements lay typically 10% from the measured ones, and within 25% four times in five, though small ones can be far off."}, "notes": ["The gradients are for atoms at rest. Vzz is the tensor's principal value of largest size. A coupling is the size of eQVzz/h, for the isotope's tabulated quadrupole moment Q (Stone, IAEA, INDC(NDS)-0833, 2021). A site's number counts its element's sites in the structure's order.", "The remaining notes are on the crystal's structure and ground state.", "The gap in r²SCAN is typically 20 to 30% too narrow, by our tests."], "structure": {"cell": {"a": 12.519, "b": 5.475, "c": 4.467}, "sites": [["Sr", "4c", 0.1498, 0.25, 0.0279], ["Se", "4c", 0.421, 0.25, 0.9983], ["O", "4c", 0.4452, 0.25, 0.6241], ["O", "8d", 0.1647, 0.5103, 0.5331]], "relaxed_in": "r²SCAN", "starting_structure": "a calculated one from the Materials Project"}, "values": {"sites": {"Sr": {"Vzz_1e21_V_per_m2": -3.96, "asymmetry": 0.3, "isotope": "87Sr", "quadrupole_coupling_size_MHz": 29.2, "highest_NQR_line_MHz": 4.83}, "Se": {"Vzz_1e21_V_per_m2": -35.0, "asymmetry": 0.03}, "O1": {"Vzz_1e21_V_per_m2": 13.1, "asymmetry": 0.17, "Vzz_axis": "towards a neighbouring Se", "isotope": "17O", "quadrupole_coupling_size_MHz": 8.11, "highest_NQR_line_MHz": 2.42}, "O2": {"Vzz_1e21_V_per_m2": 13.5, "asymmetry": 0.06, "Vzz_axis": "towards a neighbouring Se", "isotope": "17O", "quadrupole_coupling_size_MHz": 8.36, "highest_NQR_line_MHz": 2.51}}}, "ground_state": {"method": "r²SCAN", "program": "dft", "energy_above_hull_meV_per_atom": 0, "magnetic_order": "none"}, "notes_on_the_results": {"notes": ["By Löwdin's projections, O1's p orbital along the axis of Vzz holds 1.41 electrons, and the two across it 1.78 each on average; O2's p orbital along the axis of Vzz holds 1.40 electrons, and the two across it 1.78 each on average. These counts move charge from anions to cations, so they compare only between sites with like neighbours, and to about 0.03 electron. In our tests such counts followed large changes of a gradient, but not always those of about 10%."]}, "run_times": {"this_property": ["r²SCAN single point with electric field gradients (20 atoms, 120 k-points): 17 s on 4 vCPUs (AMD EPYC).", "r²SCAN single point (20 atoms, 120 k-points): 28 s on 4 vCPUs (AMD EPYC).", "Together these used 3.0 vCPU-minutes."]}}